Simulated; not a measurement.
{"formula": "MgVSi2O6", "space_group": "C2/c", "property": "orbital make-up of the electronic states", "method": {"name": "r²SCAN+U (U = 1 eV on V), with Löwdin's projections of the states", "program": "our DFT code", "known_error": "In our tests on eleven compounds of Cr to Ni, VASP's U, which acts on other orbitals than our DFT code's, gave the d states 1 to 9 points more of the valence edge, in one made the lowest empty state another band's, and moved the d states' centre up by up to 0.4 eV and the anion's p down by up to 0.6 in the five where those were compared, while another choice of orbitals often changes a share by 10 to 60% of itself."}, "notes": ["Our DFT code projects the states on free atoms' orbitals, made orthogonal by Löwdin's method, and our own script averages over energy, so counts and shares are approximate.", "A shell's centre is the mean energy of the middle 80% of its filled states, over all its element's atoms, and its marks are the means around their 10% and 90% points. Its count includes its share of the bonds, so a formally empty shell has one too.", "What a shell has below the lowest energy that is counted, as in the 2s bands of N, O and F, is left out, so its count can be short.", "Energies are from the valence-band top, and states are counted down to −12 eV. A shell may have gaps between its marks, so its centre is a mean and needn't be a level. Weight in a distant band can pull a mark far out, and the centre too.", "The U lowers the filled states of the shell that it acts on and raises the empty ones, so these figures depend on its size.", "The shares of the highest filled and the lowest empty state are means over any states that are degenerate with them. Those within 0.3 eV can differ, since a flatter band nearby can outweigh that state.", "The remaining notes are on the crystal's structure and ground state.", "In our tests on oxides, the gap in r²SCAN with a U missed measured ones by 0.5 eV on average, and was about as often too wide as too narrow.", "r²SCAN+U can choose the wrong magnetic order, or give one to a crystal that really has none."], "caution": "Some of these results are doubtful; see the notes after them.", "structure": {"cell": {"a": 10.078, "b": 8.81, "c": 5.287, "beta": 111.5}, "sites": [["Mg", "4e", 0, 0.0984, 0.25], ["V", "4e", 0, 0.7298, 0.25], ["Si", "8f", 0.2106, 0.4099, 0.2077], ["O", "8f", 0.1172, 0.0885, 0.6669], ["O", "8f", 0.1284, 0.2522, 0.1716], ["O", "8f", 0.1533, 0.471, 0.8867]], "relaxed_in": "r²SCAN+U (U = 1 eV on V)", "starting_structure": "a calculated one from the Alexandria database"}, "values": {"filled_shells": {"V 3d": {"electrons_per_atom": 3.5, "centre_eV": -0.86, "lower_mark_eV": -5.6, "upper_mark_eV": 0.0}, "Si 3p": {"electrons_per_atom": 0.9, "centre_eV": -7.39, "lower_mark_eV": -9.9, "upper_mark_eV": -4.8}, "O 2p": {"electrons_per_atom": 5.2, "centre_eV": -5.63, "lower_mark_eV": -8.8, "upper_mark_eV": -3.7}}, "shares_within_0.3_eV_of_the_valence_band_top_percent": {"V 3d": 88, "O 2p": 9, "Si 3p": 1, "the rest": 2}, "shares_within_0.3_eV_of_the_conduction_band_bottom_percent": {"V 3d": 6, "O 2p": 3, "Si 3p": 2, "the rest": 90}, "shares_of_the_highest_filled_state_percent": {"V 3d": 87, "O 2p": 11, "Si 3p": 1, "the rest": 2}, "shares_of_the_lowest_empty_state_percent": {"V 3d": 5, "Si 3p": 1, "O 2p": 1, "the rest": 94}}, "ground_state": {"method": "r²SCAN+U", "program": "our DFT code", "energy_above_hull_meV_per_atom": 29, "magnetic_order": "antiferromagnetic"}, "notes_on_the_results": {"notes": ["The rest of the states lies in shells that aren't named, such as most elements' outer s, or in no orbital, as between the atoms. At the conduction-band bottom it is so large that the named shells are a poor description. Most metals' empty p shells aren't projected on, so their neighbours' counts and shares take in part of that weight.", "The remaining notes are on the crystal's structure and ground state.", "Another structure of this formula, one from the Materials Project in space group Pbca, lies 13 meV per atom below the crystal."]}, "run_times": {"this_property": ["Our DFT code, r²SCAN+U single point with density of states (40 atoms, 48 k-points, 504-point k-mesh for the density of states, spin-polarised): 2.1 min on 16 vCPUs (AMD EPYC)."]}}